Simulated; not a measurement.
{"formula": "CaMg2Pt", "space_group": "Pnma", "property": "Bader charges", "method": {"name": "r²SCAN, with Bader's analysis of the density", "program": "our DFT code", "known_error": "In our tests on over 100 crystals, our DFT code's and VASP's mean charges of an element differed by 0.01 e in the median, and by about 0.3 e at most, in perchlorates, where our DFT code's match a calculation with all the electrons."}, "notes": ["A Bader charge is not an oxidation state: in a salt it's usually smaller, and in an alloy it also counts how the atoms share the space.", "Our own script averages the atoms' charges, and gives any maximum of the density on a bond between two like atoms of a non-metal or metalloid to those atoms.", "Electrons between the atoms, as in an electride, count as an atom's unless the density has a maximum there.", "The values leave out spin–orbit coupling."], "structure": {"cell": {"a": 7.917, "b": 7.94, "c": 5.665}, "sites": [["Ca", "4c", 0.0329, 0.25, 0.0964], ["Mg", "8d", 0.165, 0.0576, 0.6036], ["Pt", "4c", 0.3737, 0.25, 0.8871]], "relaxed_in": "r²SCAN", "starting_structure": "a calculated one from the Materials Cloud three-dimensional crystals database, as copied in the data set Massive Atomic Diversity"}, "values": {"mean_charges_e": {"Ca": 1.32, "Mg": 1.29, "Pt": -3.89}, "mean_basin_volumes_Å3": {"Ca": 15.4, "Mg": 10.0, "Pt": 53.6}}, "ground_state": {"method": "r²SCAN", "program": "our DFT code", "energy_above_hull_meV_per_atom": 0, "magnetic_order": "none"}, "run_times": {"this_property": ["Our DFT code, r²SCAN single point with Bader charges (16 atoms, 250 k-points): 15 s on 16 vCPUs (AMD EPYC)."]}}